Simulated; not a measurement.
{"material": "amorphous Al₆₄Zr₃₀Hf₆ oxide", "family": "optical oxide films and glasses", "design": {"base": "Al", "second": "Zr", "second_percent": 30, "third": "Hf", "third_percent": 6, "fourth": null, "fourth_percent": 0}, "nominal_atomic_percent": {"Al": 23.88, "Hf": 2.24, "O": 62.69, "Zr": 11.19}, "method": "One cell of this glass, which learned potentials quenched from the melt and DFT then relaxed. One cell's values scatter about the glass's. Springs kept the hot anions from pairing. So fast a quench leaves more disorder than a real glass has, and the composition may really crystallise or unmix. VASP then calculated the cells in r²SCAN+rVV10 at one k-point, without spin. A cell counts as relaxed if no force is over 0.15 eV/Å. A learned potential proposes how the ions follow a strain or a field, and directions in which it slides are pinned. That can leave one cell's modulus a fifth too high. The moduli are Voigt's averages, an upper bound. Neighbours are counted within 1.32 times the cation's usual distance to its three nearest anions, and their means are over the cations. The mean bond length averages each kind of bond's median. The formation energy is from the elements' crystals and molecules, whose runs had their own cutoff and k-meshes, with no correction. The electrons' responses are plain r²SCAN's. The spectrum is of independent electrons on a finer mesh, with the empty bands raised by HSE06's shift. Tauc's line is fitted where α is 30,000 to 200,000 per cm, and no gap is given where it ends well below the cells' lowest transitions. The index is at 633 nm, from ε∞ in a finite field, with that spectrum's dispersion.", "check_against_measurements": {"summary": "Against measurements on dense films and bulk glasses of oxides and oxynitrides, this method's mean error, and its root-mean-square error in a change, were: density 1% low and 5% (45 cases); Young's modulus 18% low and 21% (29 cases); index 1% high and 3% (34 cases); dielectric constant κ 3% low and 37% (76 cases); Tauc gap 13% low and 23% (31 cases, and 1 with no value). Over amorphous materials of all sorts, they were 1% high and 2% for 50 bond lengths, and 1% high and 13% for 53 coordination numbers. No formation energy or thermal conductivity was compared.", "properties": {"density": {"bar": "met", "least_change_taken_as_resolved": "12%"}, "Young's modulus": {"bar": "missed, with an error in a change of 21% (23% among films), against a bar of 11% and 64% for predicting no change", "least_change_taken_as_resolved": "26%"}, "refractive index": {"bar": "missed, with an error in a change of 4.1% among films, against a bar of 3.5% and 19% for predicting no change", "least_change_taken_as_resolved": "7%"}, "dielectric constant κ": {"bar": "missed, with an error in a change of 37% (45% among films), against a bar of 15% and 90% for predicting no change", "least_change_taken_as_resolved": "57%"}, "Tauc gap": {"bar": "missed, with an error in a change of 23%, against a bar of 9% and 39% for predicting no change", "least_change_taken_as_resolved": "26%"}, "mean bond length": {"bar": "missed, with an error in a change of 2.7% among films, against a bar of 2% and 22% for predicting no change", "least_change_taken_as_resolved": "4%"}, "mean coordination number": {"bar": "missed, with an error in a change of 13% (15% among films), against a bar of 10% and 69% for predicting no change", "least_change_taken_as_resolved": "17%"}}}, "known_limit": "In the comparison with measurements, five of nine films with much La or Zr had a calculated κ of 1.6 to 1.8 times the measured one, though two of LaLuO₃ had a third too little. So a rise in κ that comes from adding either may not be real.", "atoms_in_the_cell": {"Al": 24, "Hf": 2, "O": 62, "Zr": 11}, "density_g_per_cm3": 4.4, "youngs_modulus_gpa": 125.55, "mean_coordination": 5.243, "mean_bond_length_angstrom": 1.947, "formation_energy_ev_per_atom": -3.367, "static_dielectric_constant": 13.84, "refractive_index": 1.883, "tauc_gap_ev": 5.474, "bulk_modulus_gpa": 105.991, "shear_modulus_gpa": 48.193, "electronic_dielectric_constant": 3.46, "hse06_gap_between_levels_at_gamma_ev": 5.323, "failures": [], "structure_from_the_learned_potential": {"cubic_cell_side_angstrom": 10.442, "positions_angstrom": {"Al": [[2.825, 3.794, 5.181], [8.276, 1.042, 1.312], [4.862, 7.974, 0.82], [9.98, 9.166, 3.285], [2.059, 7.585, 1.95], [6.284, 9.555, 2.778], [0.483, 4.183, 0.153], [8.585, 0.436, 8.403], [6.112, 5.502, 0.13], [7.452, 3.918, 2.712], [5.785, 1.885, 1.111], [8.702, 1.559, 4.4], [4.72, 7.037, 7.999], [5.631, 5.158, 5.375], [5.53, 1.351, 5.759], [4.441, 7.952, 3.808], [7.872, 3.271, 9.526], [3.08, 5.358, 0.074], [10.33, 6.141, 2.906], [2.257, 4.617, 7.924], [7.75, 2.952, 6.555], [8.849, 5.869, 0.263], [3.403, 9.344, 6.311], [0.975, 2.021, 8.393]], "Hf": [[4.987, 3.471, 7.993], [4.974, 10.424, 8.809]], "O": [[9.346, 10.298, 2.049], [0.825, 3.526, 7.489], [4.594, 5.119, 1.136], [5.636, 6.961, 4.634], [6.45, 7.697, 7.617], [6.249, 7.961, 2.0], [7.317, 1.178, 5.538], [5.197, 5.508, 7.113], [10.303, 0.91, 7.692], [4.829, 6.746, 9.844], [8.454, 2.384, 2.854], [2.763, 6.37, 7.678], [4.914, 1.807, 9.955], [3.767, 7.58, 2.223], [1.367, 5.197, 9.424], [0.74, 2.458, 10.123], [8.001, 2.204, 8.131], [6.655, 0.482, 1.816], [2.341, 0.125, 5.41], [1.521, 6.576, 3.301], [7.436, 2.34, 0.463], [6.095, 3.403, 6.148], [6.867, 10.246, 8.317], [2.341, 2.833, 3.788], [7.426, 6.414, 9.749], [4.724, 9.536, 0.109], [3.485, 4.079, 9.253], [5.149, 9.975, 5.966], [4.078, 1.867, 1.849], [1.03, 8.981, 2.186], [9.078, 0.481, 10.132], [8.291, 4.725, 7.155], [1.589, 8.631, 7.02], [0.193, 8.408, 4.824], [7.349, 9.122, 4.132], [2.508, 1.203, 8.815], [3.28, 3.589, 6.825], [9.705, 7.004, 9.469], [4.595, 9.718, 3.375], [6.326, 4.143, 9.404], [4.952, 1.564, 7.418], [9.233, 4.274, 9.895], [2.258, 6.974, 0.315], [3.268, 7.995, 5.124], [5.915, 3.227, 2.326], [7.543, 5.26, 1.491], [4.148, 4.722, 4.434], [9.888, 0.275, 4.471], [4.037, 8.774, 7.905], [1.079, 9.149, 9.699], [10.435, 6.451, 7.03], [8.066, 7.268, 5.789], [1.921, 0.904, 1.548], [4.532, 1.857, 4.447], [2.316, 4.002, 1.125], [9.514, 5.439, 4.256], [8.92, 9.432, 7.163], [1.56, 5.0, 5.45], [10.278, 5.398, 1.341], [9.239, 7.56, 2.726], [9.183, 2.848, 5.511], [6.978, 4.899, 4.142]], "Zr": [[0.45, 10.325, 0.62], [1.513, 7.059, 5.532], [2.859, 2.108, 0.147], [7.622, 6.898, 3.882], [4.012, 3.822, 2.62], [10.075, 4.591, 6.06], [8.287, 6.671, 7.871], [7.057, 9.117, 6.26], [0.322, 10.012, 6.202], [3.097, 0.868, 3.547], [1.179, 7.343, 8.88]]}}, "structure_relaxed_by_dft": {"cubic_cell_side_angstrom": 10.423, "positions_angstrom": {"Al": [[2.817, 3.761, 5.172], [8.269, 1.043, 1.308], [4.837, 7.963, 0.812], [9.954, 9.144, 3.288], [2.058, 7.578, 1.954], [6.274, 9.532, 2.75], [0.491, 4.178, 0.15], [8.562, 0.425, 8.394], [6.107, 5.502, 0.139], [7.451, 3.911, 2.707], [5.784, 1.887, 1.107], [8.674, 1.546, 4.394], [4.701, 7.025, 7.978], [5.621, 5.151, 5.364], [5.503, 1.356, 5.734], [4.428, 7.94, 3.813], [7.86, 3.274, 9.505], [3.095, 5.358, 0.08], [10.314, 6.113, 2.901], [2.26, 4.607, 7.905], [7.734, 2.963, 6.554], [8.839, 5.873, 0.261], [3.377, 9.328, 6.302], [0.983, 1.996, 8.372]], "Hf": [[4.987, 3.473, 7.976], [4.942, 10.411, 8.785]], "O": [[9.321, 10.262, 2.044], [0.829, 3.506, 7.477], [4.601, 5.113, 1.145], [5.624, 6.946, 4.626], [6.415, 7.698, 7.587], [6.242, 7.942, 1.964], [7.295, 1.144, 5.527], [5.199, 5.49, 7.103], [10.272, 0.906, 7.67], [4.806, 6.731, 9.825], [8.44, 2.373, 2.849], [2.773, 6.356, 7.653], [4.913, 1.815, 9.933], [3.762, 7.564, 2.229], [1.367, 5.194, 9.395], [0.756, 2.457, 10.093], [7.984, 2.198, 8.117], [6.645, 0.479, 1.798], [2.321, 0.123, 5.393], [1.521, 6.563, 3.303], [7.434, 2.343, 0.462], [6.082, 3.385, 6.121], [6.843, 10.237, 8.31], [2.32, 2.821, 3.766], [7.411, 6.408, 9.718], [4.683, 9.529, 0.114], [3.482, 4.072, 9.242], [5.119, 9.954, 5.961], [4.081, 1.858, 1.835], [1.05, 8.984, 2.217], [9.074, 0.486, 10.118], [8.268, 4.725, 7.142], [1.587, 8.616, 7.003], [0.174, 8.377, 4.824], [7.338, 9.103, 4.105], [2.521, 1.181, 8.8], [3.275, 3.568, 6.816], [9.698, 7.005, 9.468], [4.591, 9.7, 3.367], [6.31, 4.138, 9.399], [4.945, 1.564, 7.397], [9.221, 4.275, 9.874], [2.258, 6.964, 0.323], [3.254, 7.979, 5.118], [5.914, 3.225, 2.32], [7.542, 5.255, 1.492], [4.132, 4.713, 4.435], [9.864, 0.265, 4.463], [4.004, 8.756, 7.897], [1.091, 9.135, 9.691], [10.419, 6.441, 7.022], [8.05, 7.262, 5.77], [1.915, 0.924, 1.566], [4.505, 1.875, 4.422], [2.315, 4.003, 1.124], [9.503, 5.423, 4.255], [8.897, 9.377, 7.186], [1.562, 4.975, 5.448], [10.271, 5.386, 1.336], [9.232, 7.538, 2.71], [9.152, 2.842, 5.498], [6.973, 4.887, 4.142]], "Zr": [[0.455, 10.306, 0.634], [1.507, 7.032, 5.513], [2.87, 2.12, 0.145], [7.61, 6.881, 3.864], [4.014, 3.811, 2.626], [10.057, 4.573, 6.062], [8.277, 6.697, 7.851], [7.036, 9.113, 6.238], [0.316, 9.985, 6.189], [3.065, 0.854, 3.512], [1.185, 7.33, 8.86]]}}, "run_times": ["melt and quench on the learned potential PET-MAD-S 1.6 (with VASP's single points, to correct its pressure), 5 runs (99 to 102 atoms): 4,754 to 8,973 s each on 4 vCPUs (AMD EPYC, Intel Xeon).", "r²SCAN+rVV10 relaxation in VASP, 6 runs (99 to 102 atoms): 243 to 567 s each on 16 vCPUs (AMD EPYC, Intel Xeon).", "r²SCAN response to a field in VASP, 4 runs (99 to 102 atoms): 1,210 to 1,593 s each on 16 vCPUs (AMD EPYC).", "r²SCAN+rVV10 force constants in VASP, 4 runs (99 to 102 atoms): 518 to 716 s each on 16 vCPUs (AMD EPYC).", "r²SCAN+rVV10 elastic constants in VASP, 6 runs (99 to 102 atoms): 618 to 1,150 s each on 16 vCPUs (AMD EPYC, Intel Xeon).", "HSE06 levels in VASP, 4 runs (99 to 102 atoms): 132 to 271 s each on 16 vCPUs (AMD EPYC, Intel Xeon).", "r²SCAN optical spectrum in VASP, 4 runs (99 to 102 atoms): 472 to 693 s each on 16 vCPUs (AMD EPYC).", "melt and quench on the learned potential PET-MAD-S 1.6 (102 atoms): 4,996 s on 4 vCPUs (AMD EPYC)."]}